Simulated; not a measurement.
{"formula": "NaBrO3", "space_group": "P2_13", "property": "relaxed structure and ground state", "method": {"name": "r²SCAN+rVV10", "program": "dft", "in_general": "The crystal is relaxed with density functional theory in a plane-wave PAW code, using r²SCAN+rVV10, with spin. That is r²SCAN, a meta-GGA functional, with the nonlocal rVV10 term for dispersion forces. DFT starts from a learned potential's guess (PET-MAD or PET-OMat) where that lies near the starting structure, and from the starting structure too where the guess goes far. A few collinear magnetic orders are tried wherever a moment survives, and the relaxation keeps the starting symmetry unless such an order lowers it. All this is at 0 K, for perfectly ordered crystals, without zero-point energy, spin–orbit coupling or a Hubbard U."}, "structure": {"cell": {"a": 6.609}, "sites": [["Na", "4a", 0.0776, 0.0776, 0.0776], ["Br", "4a", 0.4026, 0.4026, 0.4026], ["O", "12b", 0.0057, 0.2164, 0.4007]], "relaxed_in": "r²SCAN+rVV10", "starting_structure": "a measured one from the Crystallography Open Database", "before_relaxation": {"space_group": "P2_13", "cell": {"a": 6.707}, "sites": [["Na", "4a", 0.0775, 0.0775, 0.0775], ["Br", "4a", 0.4067, 0.4067, 0.4067], ["O", "12b", 0.0085, 0.2118, 0.4036]]}}, "values": {"volume_Å3_per_atom": 14.43, "density_g_per_cm3": 3.47, "formation_energy_eV_per_atom": -0.655, "cohesive_energy_eV_per_atom": 2.89, "band_gap_eV": 5.13, "least_direct_gap_eV": 5.13, "magnetic_order": "none"}, "measured": ["Measured at an unlisted temperature: a = 6.707 Å (Abrahams and Bernstein, Acta Crystallographica B 33, 3601, 1977; COD 2106225). The relaxed volume is 4.3% smaller. In the measured cell, the relaxed fractional coordinates put every atom within 0.05 Å of its measured place."], "notes_on_the_results": {"notes": ["Relaxed NaBrO₃: space group P2_13, 20 atoms in the primitive cell, 14.43 Å³ per atom, 3.47 g/cm³", "Neighbours: Na has 6 O (3 at 2.37 and 3 at 2.45 Å) [NaO₆ octahedron, angles 81 to 106°]. Br has 3 O at 1.66 Å [BrO₃ trigonal pyramid]. O has 1 Br at 1.66 Å and 2 Na at 2.37 and 2.45 Å.", "Formation energy: −0.655 eV per atom, from bcc Na (space group Im-3m), solid Br₂ (space group Cmce) and O₂ molecules.", "Magnetism: no moments survive from a start with parallel spins.", "Band gap (r²SCAN+rVV10): 5.13 eV, direct, at a point near k = (0.4, 0, 0). Here k is in the reciprocal axes of the conventional cell."]}, "run_times": {"this_calculation": ["r²SCAN+rVV10 single point, 2 runs (20 atoms): 10 s (128 k-points) and 32 s (32 k-points, spin-polarised) on 4 vCPUs (AMD EPYC).", "r²SCAN+rVV10 relaxation (20 atoms, 32 k-points, 6 steps): 53 s on 4 vCPUs (AMD EPYC).", "r²SCAN+rVV10 single point with band energies (20 atoms, 32 k-points, bands at 33 k-points): 8 s on 16 vCPUs (AMD EPYC).", "r²SCAN+rVV10 single point with band energies, 2 runs (20 atoms, 32 k-points): 9 s (bands at 7 k-points) and 14 s (bands at 22 k-points) on 4 vCPUs (AMD EPYC).", "Together these used 10 vCPU-minutes."]}}